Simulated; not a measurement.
{"formula": "La3Ga5SnO14", "space_group": "P321", "property": "point defect", "of": {"defect": "La vacancy"}, "method": {"name": "r²SCAN supercell at one k-point, searched from several starting structures in PBEsol, corrected for its size, and set against HSE06's band edges", "program": "VASP 6.6.1, with our DFT code for the band edges and the permittivity, and pydefect 0.10.1 for the correction"}, "notes": ["Only the nearest neighbours are listed, so longer bonds may be left out.", "The remaining notes are on the crystal's structure and ground state.", "The gap in r²SCAN is typically 20 to 30% too narrow, by our tests."], "caution": "Some of these results are doubtful; see the notes after them.", "structure": {"cell": {"a": 8.281, "c": 5.167}, "sites": [["La", "3e", 0.4279, 0, 0], ["Ga", "2d", "1/3", "2/3", 0.4697], ["Ga", "3f", 0.7558, 0, 0.5], ["Sn", "1a", 0, 0, 0], ["O", "2d", "1/3", "2/3", 0.8191], ["O", "6g", 0.0828, 0.2266, 0.7585], ["O", "6g", 0.147, 0.6886, 0.3049]], "relaxed_in": "r²SCAN", "starting_structure": "a measured one from the Crystallography Open Database"}, "values": {"stable_charges": null, "transition_levels": null, "formation_energy_with_fermi_level_at_valence_band_top_eV": null, "formation_energy_with_fermi_level_in_mid_gap_eV": null}, "ground_state": {"method": "r²SCAN", "program": "our DFT code", "energy_above_hull_meV_per_atom": 0, "magnetic_order": "none"}, "notes_on_the_results": {"notes": ["By its imaginary polar vibration the perfect crystal would distort at 0 K, and these numbers are for the undistorted form.", "Charges from +3 to −3 were calculated, in a supercell of 69 atoms whose images lie 9.8 Å apart. There, at one mean-value k-point, away from Γ, VASP relaxed 53 defect structures with PBEsol, and then, with r²SCAN, the best at each charge that the defect held. A relaxation stops, often at its first step in the second functional, once it is predicted to gain under 4 meV more in the first or 8 meV in the second, and that gain is counted. One that runs out of steps may have up to 50 meV left. The size correction (after Kumagai and Oba) uses a static permittivity taken as 19 to 112 by axis. In our DFT code's perturbation theory with r²SCAN a polar vibration is imaginary, at 20i cm⁻¹, so the crystal has no static permittivity of its own, and that vibration is taken as real and very soft.", "The band edges are HSE06's, by our DFT code, 5.2 eV apart. Aligned by the mean electrostatic potential, HSE06's valence-band top lies 0.77 eV below r²SCAN's, and its conduction-band bottom 0.30 eV above r²SCAN's, whose gap is 4.11 eV with the supercell's settings. These values leave out spin–orbit coupling, which hardly changes the ground state's gap. Unless it is said below, a deep level stays put while those edges move, so its depth changes by that edge's shift.", "The defect's levels aren't settled, since at a charge of +3 the whole cell rearranged. Started from the same rearrangement, the perfect supercell gains nothing that matters in PBEsol, so the rearrangement is the defect's own, and reaches too far for this cell.", "The study goes on without counting those runs of the defect, so none of the numbers below is settled. As the Fermi level rises through the gap, the defect's charge goes from +2 to +1, then −2, then −3. (+2/+1) lies 1.01 eV above the valence-band top and 4.16 eV below the conduction-band bottom. (+1/−2) lies 1.36 eV above the valence-band top and 3.82 eV below the conduction-band bottom. It takes more than one electron at once (negative U), and there the charge 0 lies 0.20 eV higher and −1 lies 0.23 eV higher. (−2/−3) lies 1.66 eV above the valence-band top and 3.52 eV below the conduction-band bottom: its hole traps itself on a pair of O that were 2.78 Å apart. That comes from the closed shell's own orbital, counted from the band edge, which avoids the self-interaction that spreads such a carrier. This level moves with that edge, so HSE06's shift is no part of its depth.", "At a charge of −3, its 8 nearest O (at first 2.44 to 2.92 Å away) move by 0.2 to 0.4 Å outwards. At a charge of +1, one O atom nearby moves 2.2 Å towards the site, and then has 2 O at 1.45 to 1.49 Å. At a charge of +2, with one unpaired electron and 69% of the atoms' spin on two O, one O atom nearby moves 2.6 Å, into the empty site, and then has 2 O at 1.37 Å. At a charge of −2 the defect has the trapped hole. It is shared by two O, which close from 2.78 to 2.31 Å and hold 44% of its orbital each.", "Formation energy, not settled: 2.99 eV with the Fermi level in mid-gap (4.00 eV at the valence-band top and −4.77 eV at the conduction-band bottom), under the conditions of growth that favour the defect most, with a chemical potential, counted from the element at 0 K, of −8.01 eV for La, in equilibrium with O₂ gas at 1000 K and 1 bar, solid Ga₂O₃ from the Materials Project and solid La₂Sn₂O₇ from the Materials Project. Under the conditions that favour it least, it costs 2.86 eV more. Where the energy is below zero, the defect would form until it had moved the Fermi level.", "At a charge of −2 the defect can capture an electron from the conduction-band bottom, which frees 3.52 eV. Its luminescence isn't settled, since its levels aren't, so these numbers are only for information. The atoms then move, by 5.2 amu^½ Å in mass-weighted distance, and give 1.64 eV to phonons, so the emission peaks at 1.87 eV. Of that relaxation, 0.41 eV is the correction for the cell's size, mostly for the ions' polarisation beyond it. The motion and its forces are only those within the cell. By the forces that set off that motion, the phonons' mean energy is 50 meV, and so the Huang–Rhys factor is 33. That makes the band 0.68 eV wide at half its height in the cold, and 0.78 eV at 300 K. The two states' parabolas cross 0.53 eV up, which is the classical barrier to capture without light. Any error in HSE06's gap passes into these energies.", "At a charge of +3, +2, +1 and −1 at least one starting structure didn't settle, or rearranged the whole cell, and is left out. At a charge of −1 or above, the vacancy's holes can bond the anions around it in many ways. So further starting structures brought those anions together, or moved one towards the empty site. The most promising new structures, if any, were also relaxed in r²SCAN, and count where it finds them clearly lower. A still lower one isn't ruled out.", "These further numbers aren't settled. A state at a charge of +3 isn't counted, since the whole cell rearranged. If it is counted, then by r²SCAN's own states, at +3, +2, +1, 0, −1, −2 and −3, without the trapped one, (+3/+2) lies 0.19 eV above the valence-band top."], "on_the_method": {"known_error": "This sort of defect wasn't checked systematically, but donors' levels deeper than 0.1 eV were 0.4 eV from measured ones on average, and anion vacancies' 0.6 eV; formation energies were 0.5 eV off for Schottky and Frenkel pairs, nearly all in halides, and a like calculation of neutral oxygen vacancies was 0.8 eV off."}}, "run_times": {"this_property": ["Our DFT code, r²SCAN single point (23 atoms, 36 k-points): 14 s on 4 vCPUs (AMD EPYC).", "Our DFT code, HSE06 single point with band energies (23 atoms, 36 k-points, bands at 1 k-point): 1.8 min on 16 vCPUs (AMD EPYC).", "Our DFT code, r²SCAN single point with band energies (23 atoms, 72 k-points, bands at 4 k-points): 20 s on 4 vCPUs (AMD EPYC).", "Our DFT code, r²SCAN DFPT Γ-point phonons, permittivity and Born charges with their ground state (23 atoms, 36 k-points, further k-points of its own for the field's response): 80 s on 16 vCPUs (AMD EPYC).", "pydefect, finite-size charge corrections, 68 runs: 2 to 5 s each on 4 vCPUs, summing to 3.3 min.", "Its runs, timed or not, include those on the perfect crystal, and any on an element, but not those behind its hull of competing phases."]}}